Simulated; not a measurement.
{"formula": "SrPdPt2Ga2", "space_group": "P-3m1", "property": "Bader charges", "method": {"name": "r²SCAN, with Bader's analysis of the density", "program": "our DFT code", "known_error": "In our tests on over 100 crystals, our DFT code's and VASP's mean charges of an element differed by 0.01 e in the median, and by about 0.3 e at most, in perchlorates, where our DFT code's match a calculation with all the electrons."}, "notes": ["A Bader charge is not an oxidation state: in a salt it's usually smaller, and in an alloy it also counts how the atoms share the space.", "Our own script averages the atoms' charges, and gives any maximum of the density on a bond between two like atoms of a non-metal or metalloid to those atoms.", "Electrons between the atoms, as in an electride, count as an atom's unless the density has a maximum there.", "The values leave out spin–orbit coupling."], "values": {"mean_charges_e": {"Sr": 1.43, "Pd": -0.2, "Pt": -1.19, "Ga": 0.57}, "mean_basin_volumes_Å3": {"Sr": 18.9, "Pd": 16.6, "Pt": 25.6, "Ga": 14.3}}, "structure": {"cell": {"a": 4.33, "c": 7.11}, "sites": [["Sr", "1a", 0, 0, 0], ["Pd", "1b", 0, 0, 0.5], ["Pt", "2d", "1/3", "2/3", 0.3056], ["Ga", "2d", "1/3", "2/3", 0.6726]], "relaxed_in": "r²SCAN", "starting_structure": "a calculated one from the Alexandria database"}, "ground_state": {"method": "r²SCAN", "program": "our DFT code", "energy_above_hull_meV_per_atom": 48, "magnetic_order": "none"}, "run_times": {"this_property": ["Our DFT code, r²SCAN single point with Bader charges (6 atoms, 972 k-points): 20 s on 4 vCPUs (AMD EPYC)."]}}